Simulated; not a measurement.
{"formula": "TaMnB3", "space_group": "Cmcm", "property": "electric field gradients and quadrupole couplings", "method": {"name": "r²SCAN", "program": "dft", "known_error": "In our tests on 74 crystals, none a known magnet or with a U, 83 quadrupole couplings lay typically 10% from the measured ones, but small ones can be far off, and in four salts with nearly degenerate d orbitals Fe's Mössbauer splittings were mostly 1.6 to 3 times too large."}, "notes": ["The gradients are for atoms at rest. Vzz is the tensor's principal value of largest size. A coupling is the size of eQVzz/h, for the isotope's tabulated quadrupole moment Q (Stone, IAEA, INDC(NDS)-0833, 2021). A site's number counts its element's sites in the structure's order.", "Spin–orbit coupling is left out, which can move the gradients at and beside Ta. In our tests it moved some heavy elements' by next to nothing, and Bi's in Bi₂Se₃ by over half.", "The gradients are those of the magnetic state, whose order, uneven filling of the orbitals or slight distortion can give a site a gradient or an asymmetry that the structure's symmetry forbids. Where it makes a site's atoms differ, the largest is given. An NQR line leaves out the hyperfine field of that order, which would split it.", "The remaining notes are on the crystal's structure and ground state.", "r²SCAN can give a metal moments that are too large, or that the real one lacks, and can choose the wrong order."], "caution": "Some of these results are doubtful; see the notes after them.", "structure": {"cell": {"a": 3.197, "b": 18.258, "c": 3.049}, "sites": [["Ta", "4c", 0, 0.0739, 0.25], ["Mn", "4c", 0, 0.7943, 0.25], ["B", "4c", 0, 0.3749, 0.25], ["B", "4c", 0, 0.4752, 0.25], ["B", "4c", 0, 0.677, 0.25]], "relaxed_in": "r²SCAN", "starting_structure": "a calculated one from the Open Quantum Materials Database"}, "values": {"sites": {"Ta": {"Vzz_1e21_V_per_m2": 8.86, "asymmetry": 0.65, "isotope": "181Ta", "quadrupole_coupling_size_MHz": 679, "highest_NQR_line_MHz": 139}, "Mn": {"Vzz_1e21_V_per_m2": -3.14, "asymmetry": 0.4, "isotope": "55Mn", "quadrupole_coupling_size_MHz": 25.0, "highest_NQR_line_MHz": 7.3}, "B1": {"Vzz_1e21_V_per_m2": 0.3, "asymmetry": 0.03, "Vzz_axis": "along b (towards a neighbouring B)", "isotope": "11B", "quadrupole_coupling_size_MHz": 0.29, "highest_NQR_line_MHz": 0.145}, "B2": {"Vzz_1e21_V_per_m2": -0.12, "asymmetry": 0.96, "Vzz_axis": "along a", "isotope": "11B", "quadrupole_coupling_size_MHz": 0.121, "highest_NQR_line_MHz": 0.069}, "B3": {"Vzz_1e21_V_per_m2": 0.16, "asymmetry": 0.73, "Vzz_axis": "along a", "isotope": "11B", "quadrupole_coupling_size_MHz": 0.157, "highest_NQR_line_MHz": 0.085}}}, "ground_state": {"method": "r²SCAN", "program": "dft", "energy_above_hull_meV_per_atom": 16, "magnetic_order": "antiferromagnetic"}, "notes_on_the_results": {"notes": ["By Löwdin's projections, B1's p orbital along the axis of Vzz holds 0.85 electrons, and the two across it 0.92 each on average; B2's p orbital along the axis of Vzz holds 0.94 electrons, and the two across it 0.85 each on average; B3's p orbital along the axis of Vzz holds 0.93 electrons, and the two across it 0.90 each on average. These counts move charge from anions to cations, so they compare only between sites with like neighbours, and to about 0.03 electron. In our tests an imbalance of under 0.2 electron followed the gradient poorly.", "At Ta and Mn, a coarser mesh of k-points may change the gradient by up to a quarter, or by 0.04 × 10²¹ V/m² where it is small.", "Where the asymmetry is near 1, Vzz's sign and axis say little."]}, "run_times": {"this_property": ["r²SCAN single point with electric field gradients, 2 runs (20 atoms, spin-polarised): 40 s (484 k-points) and 85 s (1,122 k-points) on 16 vCPUs (AMD EPYC).", "r²SCAN single point (20 atoms, 480 k-points, spin-polarised): 81 s on 16 vCPUs (Intel Xeon).", "Together these used 55 vCPU-minutes."]}}